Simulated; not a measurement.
{"formula": "Rb3Y(BO3)2", "space_group": "P-3m1", "property": "orbital make-up of the electronic states", "method": {"name": "r²SCAN, with Löwdin's projections of the states", "program": "our DFT code", "known_error": "In our tests on 61 crystals, our DFT code and VASP agreed within 0.05 eV on a centre and 1 point on a share nine times in ten, but another choice of orbitals often changes a share by 10 to 60% of itself, and typically moves a centre by 0.1 eV, or by 0.3 for an early metal's d and 0.7 for a metal's p."}, "notes": ["Our DFT code projects the states on free atoms' orbitals, made orthogonal by Löwdin's method, and our own script averages over energy, so counts and shares are approximate.", "A shell's centre is the mean energy of the middle 80% of its filled states, over all its element's atoms, and its marks are the means around their 10% and 90% points. Its count includes its share of the bonds, so a formally empty shell has one too.", "What a shell has below the lowest energy that is counted, as in the 2s bands of N, O and F, is left out, so its count can be short.", "Energies are from the valence-band top, and states are counted down to −12 eV, or −17 for Rb 4p. A shell may have gaps between its marks, so its centre is a mean and needn't be a level. Weight in a distant band can pull a mark far out, and the centre too.", "The shares of the highest filled and the lowest empty state are means over any states that are degenerate with them. Those within 0.3 eV can differ, since a flatter band nearby can outweigh that state.", "The d shell of Y is wide enough to take in part of the neighbours' states, so its weight in the filled states can be too high.", "These states are calculated without spin–orbit coupling, which would split Rb 4p.", "The remaining notes are on the crystal's structure and ground state.", "The gap in r²SCAN is typically 20 to 30% too narrow, by our tests."], "caution": "Some of these results are doubtful; see the notes after them.", "values": {"filled_shells": {"Rb 4p": {"electrons_per_atom": 5.9, "centre_eV": -9.99, "lower_mark_eV": -10.6, "upper_mark_eV": -9.5}, "Y 4d": {"electrons_per_atom": 1.2, "centre_eV": -3.31, "lower_mark_eV": -6.8, "upper_mark_eV": -1.2}, "B 2p": {"electrons_per_atom": 1.1, "centre_eV": -4.14, "lower_mark_eV": -5.2, "upper_mark_eV": -3.6}, "O 2p": {"electrons_per_atom": 5.0, "centre_eV": -2.51, "lower_mark_eV": -5.3, "upper_mark_eV": -0.7}}, "shares_within_0.3_eV_of_the_valence_band_top_percent": {"O 2p": 98, "the rest": 2}, "shares_within_0.3_eV_of_the_conduction_band_bottom_percent": {"Y 4d": 6, "O 2p": 2, "B 2p": 2, "the rest": 90}, "shares_of_the_highest_filled_state_percent": {"O 2p": 99, "the rest": 1}, "shares_of_the_lowest_empty_state_percent": {"Y 4d": 6, "B 2p": 1, "O 2p": 1, "the rest": 92}}, "structure": {"cell": {"a": 5.609, "c": 7.076}, "sites": [["Rb", "1a", 0, 0, 0], ["Rb", "2d", "1/3", "2/3", 0.2446], ["Y", "1b", 0, 0, 0.5], ["B", "2d", "1/3", "2/3", 0.6885], ["O", "6i", 0.1905, 0.8095, 0.6888]], "relaxed_in": "r²SCAN", "starting_structure": "a calculated one from the Alexandria database"}, "ground_state": {"method": "r²SCAN", "program": "our DFT code", "energy_above_hull_meV_per_atom": 0, "magnetic_order": "none"}, "notes_on_the_results": {"notes": ["The highest energy at which Rb 4p holds most of the states is −9.47 eV, and the next band begins 3.15 eV above that.", "The rest of the states lies in shells that aren't named, such as most elements' outer s, or in no orbital, as between the atoms. At the conduction-band bottom it is so large that the named shells are a poor description. Most metals' empty p shells aren't projected on, so their neighbours' counts and shares take in part of that weight."]}, "run_times": {"this_property": ["Our DFT code, r²SCAN single point with density of states (12 atoms, 100 k-points, 1,152-point k-mesh for the density of states): 18 s on 16 vCPUs (Intel Xeon)."]}}